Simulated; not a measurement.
{"formula": "Rb2PbUSe4", "space_group": "P2/m", "property": "refractive index and optical absorption", "method": {"name": "r²SCAN+rVV10 by independent particles, moved to HSE06's gap, without excitons, local fields, phonons or spin–orbit coupling", "program": "dft", "known_error": "We have no test on magnets, and in our tests on 54 other crystals with direct gaps over 1.2 eV, it missed the refractive index measured below the gap by 3% on average."}, "notes": ["Spin–orbit coupling, which is left out, splits a partly filled f shell, and may change the gap and this spectrum markedly.", "The onsets share the error of HSE06's gap. We have no test on such magnets, and in our tests on four magnetic dioxides of actinides HSE06 missed the measured gap by 0.3 eV on average.", "The remaining notes are on the crystal's structure and ground state.", "A partly filled 5f shell has several states in r²SCAN, and a calculation can end in one that is up to 0.1 eV per atom above the lowest, with another gap and another ranking of the magnetic orders.", "The ground state's moments on uranium are the spins alone, without the orbital moments that spin–orbit coupling brings. The real moments on uranium, and their order, may be quite different, or they may vanish.", "r²SCAN puts the filled 5f levels of uranium too high and the empty ones too low, so the real gap may be much wider than r²SCAN's.", "r²SCAN+rVV10 can choose the wrong magnetic order, or give one to a crystal that really has none."], "caution": "Some of these results are doubtful; see the notes after them.", "structure": {"cell": {"a": 7.579, "b": 4.347, "c": 8.188, "beta": 107.34}, "sites": [["Rb", "1a", 0, 0, 0], ["Rb", "1e", 0.5, 0.5, 0], ["Pb", "1f", 0, 0.5, 0.5], ["U", "1g", 0.5, 0, 0.5], ["Se", "2m", 0.2597, 0, 0.7024], ["Se", "2n", 0.2838, 0.5, 0.3012]], "relaxed_in": "r²SCAN+rVV10", "starting_structure": "a calculated one from the Alexandria database"}, "values": {"refractive_index_at_long_wavelengths": 2.36, "electronic_permittivity": 5.56, "refractive_index_at_589_nm": 2.52, "refractive_index_at_589_nm_by_polarisation": {"nearly perpendicular to the ab plane": 2.32, "at 5° from a": 2.6, "along b": 2.63}, "birefringence_at_long_wavelengths": 0.22, "birefringence_at_589_nm": 0.31, "abbe_number": null, "onset_of_direct_absorption_at_1_per_μm_eV": 2.48, "onset_above_band_gap_eV": 0.38, "onset_of_direct_absorption_at_10_per_μm_eV": 2.87, "direct_absorption_at_589_nm_per_μm": 0, "efficiency_of_an_ideal_solar_cell_0.5_μm_thick_by_direct_absorption_percent": 10.6}, "ground_state": {"method": "r²SCAN+rVV10", "program": "dft", "energy_above_hull_meV_per_atom": 0, "magnetic_order": "antiferromagnetic", "kind_of_order_is_decided_in_this_method": false}, "notes_on_the_results": {"notes": ["Every transition is moved up by 1.26 eV, which makes the least direct gap 2.18 eV, as in HSE06. The band gap in HSE06 is 2.10 eV, and without phonons nothing is absorbed between the two.", "The transition across r²SCAN+rVV10's least direct gap is forbidden or nearly so: its Kane energy 2|p|²/m is under 0.01 eV. The first transition at that point whose mean Kane energy is 1 eV or more lies 2.62 eV higher.", "Some polarisation reaches 1 per μm at 2.37 eV, and each has done so by 2.97 eV. But they don't all reach it at once until 3.15 eV.", "Up to 9 eV, the mean ε₂, smoothed by 0.1 eV, has peaks of 1.8 at 2.9 eV, 10 at 5.7 eV, 9.9 at 6.4 eV and 4.6 at 8.7 eV.", "The mean index rises by 0.1652 from 656 to 486 nm, for an Abbe number of 9.2, which doesn't count, since the crystal absorbs at or near those wavelengths.", "Sunlight (AM1.5G) offers 12.4 mA/cm² above the band gap of 2.10 eV, of which a film 500 nm thick on a mirror, with no reflection at its front, absorbs 6.4 by direct transitions. With only the radiative loss of a perfect absorber with that gap, a film's efficiency would be 10.6%. That is as uncertain as the absorption near the edge.", "The shift exceeds the gap that it corrects, so the strength of the absorption near the edge is uncertain. Where that absorption is strong, the index is uncertain too, even at long wavelengths. In a magnet one shift for all transitions is crude, and those within an ion's own shell, which colour many such crystals, are missing. With Pb and uranium, spin–orbit coupling could lower the edge by anything from almost nothing to about 1.2 eV, and no value from this spectrum is corrected for that. If p, d or f levels of Pb and uranium form a band edge, spin–orbit coupling mixes them, which can brighten a weak or forbidden transition, though not one that parity forbids, and can shrink the spread between polarisations. r²SCAN+rVV10 misplaces the f levels of uranium, so the transitions from or to them are unreliable.", "The remaining notes are on the crystal's structure and ground state.", "The magnetic order is undecided, since the lowest states are too close to rank with confidence."]}, "run_times": {"this_property": ["HSE06 single point with band energies (16 atoms, 18 k-points, bands at 7 k-points, spin-polarised): 12 min on 16 vCPUs (AMD EPYC).", "HSE06 single point with band energies (16 atoms, 18 k-points, bands at 7 k-points, spin-polarised): 25 min on 32 vCPUs (Intel Xeon).", "PBEsol+U single point, 3 runs (16 atoms, 6 k-points, spin-polarised): 24 s to 3.2 min each on 4 vCPUs (Intel Xeon), summing to 4.7 min.", "PBEsol+U search for the lowest filling of the orbitals (16 atoms, 6 k-points, spin-polarised, light settings): 11 min on 4 vCPUs (Intel Xeon).", "r²SCAN+rVV10 single point with independent-particle optics, 2 runs (16 atoms, 80 k-points, spin-polarised): 6.0 min (1 k-point for the optics, 51 empty bands) and 34 min (113 empty bands, k·p interpolation between the k-points) on 16 vCPUs (Intel Xeon).", "Together these used 28 vCPU-hours."]}}